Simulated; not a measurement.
{"formula": "LaCuO2", "space_group": "R-3m", "property": "point defect", "of": {"defect": "interstitial H"}, "method": {"name": "r²SCAN supercell at one k-point, searched from several starting structures in PBEsol, corrected for its size, and set against HSE06's band edges", "program": "VASP 6.6.1, with our DFT code for the band edges and the permittivity, and pydefect 0.10.1 for the correction", "known_error": "Hydrogen's levels were 0.07 eV from measured ones on average in eight semiconductors, though in wide gaps it came out deep where a shallow state is also seen; formation energies were 0.5 eV off for Schottky and Frenkel pairs, nearly all in halides, and a like calculation of neutral oxygen vacancies was 0.8 eV off."}, "notes": ["Charges from +1 to −3 were calculated, in a supercell of 48 atoms whose images lie 9.8 Å apart. There, at one mean-value k-point, away from Γ, VASP relaxed 17 defect structures with PBEsol, and then, with r²SCAN, the best at each charge that the defect held. A relaxation stops, often at its first step in the second functional, once it is predicted to gain under 4 meV more in the first or 8 meV in the second, and that gain is counted. One that runs out of steps may have up to 50 meV left. The size correction (after Kumagai and Oba) uses a static permittivity of 8.3 to 14.2 by axis.", "A charge more negative than −1 would be unusual for this defect, and isn't counted. Its last electrons may be trapped on the host's atoms beside it. Whether a charge more negative than −1 is stable isn't known, since that turns on an energy that this method can't give.", "Only its likeliest places were calculated, so a lower one may have been missed. Only the nearest neighbours are listed, so longer bonds may be left out. HSE06 often makes so wide a gap too narrow, by a few tenths of an eV or, in the widest, by over 2 eV, so levels may lie further from one edge or both than is given, and one just inside the true gap may be missed. The edges' error also passes into the formation energies of charged states, and of those with a shallow or localised carrier.", "The remaining notes are on the crystal's structure and ground state.", "r²SCAN binds monovalent Cu in oxides too weakly against divalent Cu and the metal, by about 0.1 eV for each Cu atom in our test against measurement. So it makes Cu₂O unstable against CuO and Cu, though the real one is stable.", "r²SCAN puts Cu's and Ag's filled d levels too high, so such a compound's gap is typically 0.8 to 1.5 eV too narrow, and can close."], "caution": "Some of these results are doubtful; see the notes after them.", "values": {"host_band_gap_eV": 3.87, "stable_charges": [1, 0, -1], "further_charges_may_be_stable": true, "transition_levels": [{"charges": "+1/0", "above_valence_band_eV": 1.98, "below_conduction_band_eV": 1.88}, {"charges": "0/-1", "above_valence_band_eV": 2.36, "below_conduction_band_eV": 1.51}], "formation_energy_with_fermi_level_at_valence_band_top_eV": {"+1": -0.15, "0": 1.84, "-1": 4.2}, "formation_energy_with_fermi_level_in_mid_gap_eV": 1.79, "growth_for_these_energies": {"favours_the_defect": "most", "chemical_potentials_from_elements_at_0_K_eV": {"H": -1.05}, "in_equilibrium_with": ["the phases into which the crystal would decompose, in its place", "elemental Cu", "solid LaO(OH) from the Materials Project"]}, "unpaired_electrons": {"+1": 0, "0": 1, "-1": 0}, "capture_of_a_carrier": {"charge_before": 0, "captures": "hole", "zero_phonon_line_eV": 1.98, "relaxation_energy_eV": 1.03, "mean_phonon_energy_meV": null, "huang_rhys_factor": null, "classical_barrier_to_nonradiative_capture_eV": null, "emission_peak_if_radiative_eV": 0.95, "emission_width_at_300_K_eV": 0.57}}, "structure": {"cell": {"a": 3.853, "c": 16.889}, "sites": [["La", "3a", 0, 0, 0], ["Cu", "3b", 0, 0, 0.5], ["O", "6c", 0, 0, 0.3937]], "relaxed_in": "r²SCAN", "starting_structure": "a measured one from the Crystallography Open Database"}, "ground_state": {"method": "r²SCAN", "program": "our DFT code", "energy_above_hull_meV_per_atom": 19, "magnetic_order": "none"}, "notes_on_the_results": {"notes": ["Aligned by the mean electrostatic potential, HSE06's valence-band top lies 0.89 eV below r²SCAN's, and its conduction-band bottom 0.22 eV above r²SCAN's, whose gap is 2.75 eV with the supercell's settings. Unless it is said below, a deep level stays put while those edges move, so its depth changes by that edge's shift.", "At a charge of +1, it has 1 O at 0.99 Å. At a charge of 0, with one unpaired electron and 67% of the atoms' spin on three Cu, it has 3 Cu at 1.78 to 1.83 Å. At a charge of −1, it has 3 Cu at 1.78 to 1.88 Å and 1 La at 2.55 Å. At a charge of −3, it has 3 Cu at 1.82 to 1.91 Å and 1 La at 2.52 Å, and 3 Cu atoms have moved 0.8 to 0.9 Å off their sites.", "These energies put the crystal 19 meV per atom above its competing phases of other formulas, which is within the functional's error, so it is taken as level with them, which narrows the chemical potentials' range or fixes them. From H₂ gas at 1000 K and 1 bar, whatever else that would form, H⁺ costs −0.49 eV with the Fermi level at the valence-band top.", "At a charge of 0 the defect can capture a hole from the valence-band top, which frees 1.98 eV. The atoms then rearrange, by 9.5 amu^½ Å in mass-weighted distance, and give 1.03 eV to phonons, so the emission peaks at 0.95 eV. Of that relaxation, 0.21 eV is the correction for the cell's size, mostly for the ions' polarisation beyond it. The motion and its forces are only those within the cell. An atom moves by 1.5 Å or more, so that distance is too long if a like site lies nearer. By the forces that set off that motion, the phonons' mean energy is 27 meV, and so the Huang–Rhys factor is 38. That makes the band 0.39 eV wide at half its height in the cold, and 0.57 eV at 300 K. The two states' parabolas cross 0.22 eV up, which is the classical barrier to capture without light. Any error in HSE06's gap passes into these energies. One pair of parabolas doesn't describe so long a move, so the phonons' energy, the Huang–Rhys factor and the barrier can't be trusted. The hole is taken from its band's edge, though by this method it first traps itself in this crystal, by 0.42 eV, which would lower the zero-phonon line by as much. In our tests in GaN, this method's emission peaks were 0.15 to 0.9 eV too low.", "Much of the conduction-band bottom lies on La, whose 4f levels r²SCAN misplaces, so the defect's levels are less sure than usual.", "These numbers aren't settled, and are only for information. With the Fermi level at the valence-band top, the formation energy came out at 8.04 eV at a charge of −2 and 11.31 eV at −3. Counted from the valence-band top, the runs put the level (−1/−3) at 3.56 eV.", "H₂ and O₂ are taken as no richer than at 1000 K and 1 bar, and all else is at 0 K. Steam and hydrogen's other gaseous compounds are counted only as solids at 0 K, so in a crystal that hydrogen reduces easily the true formation energy is higher. With the Fermi level less than 0.15 eV above the valence-band top its energy is below zero, so it would form until it had pushed the Fermi level back."]}, "run_times": {"this_property": ["Our DFT code, r²SCAN single point (4 atoms, 196 k-points): 6 s on 4 vCPUs (AMD EPYC).", "Our DFT code, HSE06 single point with band energies (4 atoms, 196 k-points, bands at 1 k-point): 17 s on 16 vCPUs (AMD EPYC).", "Our DFT code, r²SCAN single point with band energies (4 atoms, 256 k-points, bands at 4 k-points): 6 s on 4 vCPUs (AMD EPYC).", "Our DFT code, r²SCAN DFPT Γ-point phonons, permittivity and Born charges with their ground state (4 atoms, 196 k-points, further k-points of its own for the field's response): 22 s on 4 vCPUs (AMD EPYC).", "pydefect, finite-size charge corrections, 21 runs: 2 to 3 s each on 4 vCPUs (AMD EPYC), summing to 48 s.", "Its runs, timed or not, include those on the perfect crystal, and any on an element, but not those behind its hull of competing phases."]}}